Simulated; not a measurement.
{"formula": "HfSe2", "space_group": "R-3m", "property": "lattice thermal conductivity", "of": {"temperature_K": 300}, "method": {"name": "the phonons' Boltzmann equation with three-phonon, four-phonon and isotope scattering, and wave-like tunnelling between branches, on forces from r²SCAN+rVV10", "program": "The DFT code, phono3py 4.13 and FourPhonon 1.3, with our own scripts for the force constants", "known_error": "In our test of r²SCAN+rVV10 near 300 K on 14 crystals of layers or chains, and none of molecules, it was typically a factor of 1.4 from the measured value, and mostly too high."}, "notes": ["The conductivity is a mean over directions, for the perfect lattice as it is at 0 K, whether or not that survives to this temperature.", "The force constants were fitted to the forces in 96 randomly displaced supercells, with Born charges found by perturbation theory with r²SCAN.", "Across weak bonds the value is the least sure: in three layered crystals, other random supercells moved it by 11 to 24%, and the ratio of the best direction to the worst by up to 37%.", "The strongest bonds set the cubic forces' share, which says little of a loosely held atom.", "The carriers' medians are weighted by the heat that each mode carries, and that of the free path needn't be the product of the other two. These medians follow whichever modes still carry the heat, so more scattering can raise them.", "The carriers' speed along a direction is only its part that way, and the figures that name no direction are of the mean.", "Branches are counted from the lowest at each wavevector.", "The phonons' mesh has 6,615 wavevectors, and a listed mode's share of the heat is that of all its equivalent wavevectors together. The modes nearest Γ also stand for the longer waves that the mesh misses, so their shares, and those of the lowest frequencies, depend on the mesh.", "Tunnelling between branches is in the conductivity, and is left out of the shares of the heat and of the medians.", "The grains' walls are taken to scatter every phonon. The values by axis within one grain have the bulk crystal's tunnelling.", "Wavevectors q are in the reciprocal axes of the conventional cell.", "The values leave out spin–orbit coupling.", "The remaining notes are on the crystal's structure and ground state.", "With spin–orbit coupling a gap in r²SCAN+rVV10 is usually too narrow, so it needn't be nearer the real one than the gap without."], "caution": "Some of these results are doubtful; see the notes after them.", "values": {"conductivity_W_per_m_K": 8.6, "conductivity_by_axis_W_per_m_K": {"a": 12, "b": 12, "c": 2.2}, "isotopically_pure_conductivity_W_per_m_K": 8.7, "conductivity_in_100_nm_grains_W_per_m_K": 4.4, "conductivity_by_axis_within_one_100_nm_grain_W_per_m_K": {"a": 6.1, "b": 6.1, "c": 0.99}, "frequency_below_which_heat_is_carried_in_100_nm_grains_cm-1": {"50%": 57, "90%": 117}, "percent_of_heat_by_the_lowest_three_branches_in_100_nm_grains": 90, "lattice_thermal_diffusivity_mm2_per_s": 5.6, "isochoric_heat_capacity_MJ_per_m3_K": 1.53, "heat_carriers": {"median_free_path_nm": 85, "median_speed_km_per_s": 2.5, "median_lifetime_ps": 28, "percent_of_heat_capacity_that_carries_half_the_heat": 1.4}, "heat_carriers_along_the_best_direction": {"median_speed_km_per_s": 2.2, "median_lifetime_ps": 24, "percent_of_heat_capacity_that_carries_half_the_heat": 0.75}, "heat_carriers_along_the_worst_direction": {"median_speed_km_per_s": 1.5, "median_lifetime_ps": 67, "percent_of_heat_capacity_that_carries_half_the_heat": 0.18}, "frequency_below_which_heat_is_carried_cm-1": {"50%": 35, "90%": 93}, "percent_of_heat_by_frequency_cm-1": {"0 to 20": 16, "20 to 40": 40, "40 to 60": 14, "60 to 80": 12, "80 to 100": 10, "100 to 120": 3, "120 to 140": 1, "over 140": 4}, "percent_of_heat_by_branch": {"1": 17, "2": 27, "3": 50, "4": 2, "5": 1, "6": 0, "7 to 9": 3}, "modes_that_carry_the_most_heat": [{"branch": 3, "at": "q = (1/21, 0, 0)", "equivalent_wavevectors": 6, "frequency_cm-1": 20, "speed_km_per_s": 4.1, "lifetime_ps": 220, "percent_of_heat": 4.6}, {"branch": 3, "at": "q = (1/21, 0, 1/5)", "equivalent_wavevectors": 6, "frequency_cm-1": 20, "speed_km_per_s": 4.0, "lifetime_ps": 200, "percent_of_heat": 3.2}, {"branch": 3, "at": "q = (0, 1/21, 1/5)", "equivalent_wavevectors": 6, "frequency_cm-1": 21, "speed_km_per_s": 4.0, "lifetime_ps": 200, "percent_of_heat": 3.1}, {"branch": 2, "at": "q = (1/21, 0, 0)", "equivalent_wavevectors": 6, "frequency_cm-1": 13, "speed_km_per_s": 2.5, "lifetime_ps": 340, "percent_of_heat": 2.7}, {"branch": 2, "at": "q = (1/21, 0, 1/5)", "equivalent_wavevectors": 6, "frequency_cm-1": 14, "speed_km_per_s": 2.5, "lifetime_ps": 300, "percent_of_heat": 1.9}, {"branch": 2, "at": "q = (0, 1/21, 1/5)", "equivalent_wavevectors": 6, "frequency_cm-1": 13, "speed_km_per_s": 2.5, "lifetime_ps": 280, "percent_of_heat": 1.7}, {"branch": 3, "at": "q = (1/21, 0, 2/5)", "equivalent_wavevectors": 6, "frequency_cm-1": 21, "speed_km_per_s": 3.7, "lifetime_ps": 150, "percent_of_heat": 1.6}, {"branch": 3, "at": "q = (0, 1/21, 2/5)", "equivalent_wavevectors": 6, "frequency_cm-1": 22, "speed_km_per_s": 3.8, "lifetime_ps": 140, "percent_of_heat": 1.6}], "heat_capacity_weighted_anharmonic_linewidth_percent_of_frequency": 2.8, "cubic_forces_at_classical_thermal_displacements_percent_of_harmonic": 18, "four_phonon_percent_of_heat_carrying_phonons_scattering": 7, "tunnelling_percent_of_conductivity": 1}, "structure": {"cell": {"a": 3.754, "c": 19.073}, "sites": [["Hf", "3a", 0, 0, 0], ["Se", "6c", 0, 0, 0.2517]], "relaxed_in": "r²SCAN+rVV10", "starting_structure": "a calculated one from the Alexandria database"}, "ground_state": {"method": "r²SCAN+rVV10", "program": "dft", "energy_above_hull_meV_per_atom": 9, "magnetic_order": "none"}, "notes_on_the_results": {"notes": ["The conductivity would be 8% higher without four-phonon scattering, and 9% lower in the relaxation-time approximation.", "Our own correction for the longest sound waves, which phono3py's mesh samples poorly, gives 8% of the conductivity.", "By the fitted force constants, the lowest optical mode at Γ is 105 cm⁻¹, moving the atoms mostly perpendicular to c, with 53% of its kinetic energy on Se and 47% on Hf; and the lowest mode of the waves that double the cell, at q = (0, 0, 3/2), is 13 cm⁻¹, moving the atoms mostly perpendicular to c, with 55% of its kinetic energy on Hf and 45% on Se. Under 40 cm⁻¹ the fit can be off by tens of cm⁻¹, and can hide a weak instability.", "A separate calculation of its harmonic spectrum, by frozen waves, found no imaginary mode at its own wavevectors.", "The remaining notes are on the crystal's structure and ground state.", "The crystal lies 9 meV per atom above another structure of this formula, one from the Materials Project in space group P-3m1.", "At its size, the gap in r²SCAN+rVV10 is typically 20 to 40% too narrow, by our tests, and can be under half the real one."]}, "run_times": {"this_property": ["Drawing of randomly displaced supercells: 1 s on 4 vCPUs (Intel Xeon).", "r²SCAN+rVV10 single point, 56 runs: from 11 s (30 atoms, 2×2×2 k-mesh) to 30 s (30 atoms, 24 k-points) on 16 vCPUs (AMD EPYC), summing to 15 min.", "r²SCAN+rVV10 single point, 44 runs: from 16 s (18 atoms, 15 k-points) to 43 s (24 atoms, 12 k-points) on 4 vCPUs (AMD EPYC), summing to 21 min.", "r²SCAN DFPT permittivity and Born charges with their ground state (3 atoms, 196 k-points, 2,646-point k-mesh for the density and further k-points of its own for the field's response): 2.6 min on 4 vCPUs (AMD EPYC).", "phono3py and FourPhonon, phonon Boltzmann transport with three-phonon scattering and randomly sampled four-phonon processes, after a fit of force constants to given forces (3 atoms, 6,615 three-phonon q-points): 4.8 min on 16 vCPUs (AMD EPYC).", "Together these used 6.8 vCPU-hours."]}}